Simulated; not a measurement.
{"formula": "MgAu5Al", "space_group": "P4/mmm", "property": "optical response and colour of a metal", "method": {"name": "r²SCAN", "program": "dft", "known_error": "In our tests on 21 metals, its reflectance near 633 nm missed the measured one by 4 percentage points in the median, but by 19 to 28 in copper, TiN and AuAl₂, and in an earlier test by 38 in VN."}, "notes": ["The spectrum is that of independent particles, without local fields or spin–orbit coupling. The free electrons' damping isn't calculated, but taken as 0.1 eV. The transitions between bands are smeared by 0.1 eV, and their lifetimes, which would smooth peaks and dips, are left out.", "A reflectance is a flat surface's at normal incidence, and the colour is that of its mirror reflection in daylight. They and ε are means over polarisations. The film is free-standing and has that mean ε, and the sunlight is AM1.5G. The sphere is far smaller than the wavelength, and a value for a range is a mean over photon energy.", "r²SCAN puts the filled d bands of Au too high, so any transitions from them begin too low, in a true metal by some tenths of an eV.", "The lowest plasmon is taken as the first energy at which ε₁ rises through zero with an ε₂ under 2, or under 5 if that zero is sharp."], "structure": {"cell": {"a": 4.235, "c": 6.945}, "sites": [["Mg", "1a", 0, 0, 0], ["Au", "1c", 0.5, 0.5, 0], ["Au", "4i", 0, 0.5, 0.2847], ["Al", "1d", 0.5, 0.5, 0.5]], "relaxed_in": "r²SCAN", "starting_structure": "a guess, made by putting other elements into another crystal's structure, and relaxing or resizing it with learned potentials"}, "values": {"unscreened_plasma_energy_of_free_electrons_eV": 7.59, "least_unscreened_plasma_energy_over_polarisations_eV": 7.47, "polarisation_of_plasmon_and_onset": "none, as they are those of the mean ε", "lowest_plasmon_eV": null, "interband_onset_eV": null, "reflectance_percent": {"450 nm": 72, "550 nm": 77, "633 nm": 83, "650 nm": 84}, "permittivity_at_633_nm": {"ε1": -20, "ε2": 10}, "interband_ε2": {"0.5 eV": 83, "0.75 eV": 71, "1 eV": 31, "1.25 eV": 23, "1.5 eV": 20, "2 eV": 9.4, "3 eV": 6.0, "5 eV": 4.0}, "plasmonic_quality_−ε1/ε2_at_633_nm": 1.9, "colour_CIELAB": {"L*": 91, "a*": 1, "b*": 5, "C*": 5}, "sunlight_absorbed_by_an_opaque_piece_percent": 19, "daylight_through_a_10_nm_film_percent": 32, "width_of_hyperbolic_range_eV": 0.0, "absorption_of_a_small_sphere_in_water_um2_per_um3": {"400 to 700 nm": 20, "700 to 1350 nm": 1.9}, "mean_interband_ε2_from_800_to_2500_nm": 43}, "ground_state": {"method": "r²SCAN", "program": "dft", "energy_above_hull_meV_per_atom": 5, "magnetic_order": "none"}, "notes_on_the_results": {"notes": ["The free electrons' plasma energy is 7.59 eV (7.5 across c and 7.8 along c). The mean ε₁ first rises through zero at 6.65 eV, but with an ε₂ of 3.3 that is too damped to count as a plasmon. With such a loss a zero counts only if its width is under a fifth of its energy, and this one's width is more than that energy. The mean ε has no plasmon up to 22 eV.", "The mean ε₂ of the transitions between bands is already over 1 at 0.3 eV, the lowest energy that is looked at, so no onset is given.", "At 633 nm, depending on the polarisation, it reflects 84% across c and 80% along c, a contrast of 4 points.", "The absorption of a small sphere of it in water has no strong, clear peak between 0.5 and 5 eV, but rises to 101 μm² per μm³ by 5 eV. The sphere's plasmon needs ε₁ near −3.5 and a small ε₂.", "From 6.32 eV to 7.15 eV, ε₁ is negative for one polarisation and positive for another. But to count as hyperbolic it has to be larger in size than ε₂ in both, and no such range is 0.05 eV wide. Within that stretch it comes nearest at 6.80 eV, where ε is 0.21 + 3.6i across c and −0.21 + 2.7i along c."]}, "run_times": {"this_property": ["r²SCAN single point with independent-particle optics (7 atoms, 500 k-points, 95 bands, k·p interpolation between the k-points): 61 s on 4 vCPUs (AMD EPYC)."]}}